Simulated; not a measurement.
{"formula": "V2Mn4Al3C3", "space_group": "C2/c", "property": "magnetic ground state among collinear orders", "method": {"name": "r²SCAN", "program": "dft", "known_error": "On metals of V to Ni other than oxides and halides in our tests, it told rightly whether a magnet has a net moment or is an antiferromagnet in 82 of 96, made strong magnets' net moments 14% too large on average, and gave moments to 13 of 22 that have no magnetic order. Its competing phases and elements may have used any of our builds. Put on one zero, their energies agreed within 0.13 meV per atom in nine of ten, but about one magnetic run in fifty ended in another state."}, "notes": ["The moments are spins alone, and a site's is that within a sphere whose radius is about 0.4 of its atom's shortest bond.", "A label such as Mn1 counts that element's sites, in the structure's order.", "Plain r²SCAN's moments in the antiferromagnetic metals that we tested were about right where the measured ones are large, but 1 to 2 μB too high where those are about 2 μB or less. Plain r²SCAN also gives moments, small or large, to many metals that have no magnetic order."], "caution": "Some of these results are doubtful; see the notes after them.", "structure": {"cell": {"a": 8.645, "b": 5.002, "c": 13.184, "beta": 102.78}, "sites": [["V", "8f", 0.0572, 0.0851, 0.9167], ["Mn", "8f", 0.1127, 0.4185, 0.0886], ["Mn", "8f", 0.2195, 0.4151, 0.4114], ["Al", "4e", 0, 0.5816, 0.25], ["Al", "8f", 0.1672, 0.0836, 0.2503], ["C", "4c", 0.25, 0.25, 0], ["C", "8f", 0.083, 0.2491, 0.5]], "relaxed_in": "r²SCAN", "starting_structure": "a calculated one from the Open Quantum Materials Database"}, "values": {"magnetic_order": "antiferromagnetic", "kind_of_order_is_decided_in_this_method": true, "net_moment_μB_per_formula_unit": 0.0, "site_moments_μB": {"Mn1": [2.45, -2.45], "Mn2": [2.45, -2.45]}, "list_of_orders": [{"order": "the ground state's order (spins opposed in none of the Mn2–Mn2 pairs at 2.78 Å, all of the Mn1–Mn2 pairs at 2.79 Å and all of the Mn2–Mn2 pairs at 5.09 Å)", "energy_meV_per_magnetic_atom": -12.6}, {"order": "spins opposed in all of the Mn2–Mn2 pairs at 2.78 Å, none of the Mn1–Mn2 pairs at 2.79 Å and all of the Mn2–Mn2 pairs at 5.09 Å", "energy_meV_per_magnetic_atom": -9.4}, {"order": "spins opposed in half of the Mn2–Mn2 pairs at 2.78 Å, half of the Mn1–Mn2 pairs at 2.79 Å and half of the Mn2–Mn2 pairs at 5.09 Å", "energy_meV_per_magnetic_atom": -5.3}, {"order": "parallel spins", "energy_meV_per_magnetic_atom": 0}]}, "ground_state": {"method": "r²SCAN", "program": "dft", "energy_above_hull_meV_per_atom": 80}, "notes_on_the_results": {"notes": ["By their coarse meshes of k-points, the list's energies can be several meV off.", "Spins are opposed in all of the Mn1–Mn2 pairs at 2.82 Å and in all at 2.87 Å.", "This is the lowest state found from 58 collinear starts. The list's distances and energies, per Mn, are from rougher runs with fewer k-points, on the structure relaxed from parallel spins. With the two compared states relaxed and with the full k-points, this state lies 24 meV per Mn below parallel spins. The list leaves out further states, from −2.1 up."]}}